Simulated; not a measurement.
{"formula": "VAuGa2", "space_group": "P4/mmm", "property": "altermagnetism and spin splitting", "method": {"name": "r²SCAN", "program": "dft", "known_error": "Its classing of a given order agreed with a second analysis for all 137 antiferromagnets in our tests, so it is as sure as the calculated order and structure."}, "notes": ["The values leave out spin–orbit coupling.", "The remaining notes are on the crystal's structure and ground state.", "r²SCAN can give a metal moments that are too large, or that the real one lacks, and can choose the wrong order."], "structure": {"cell": {"a": 4.069, "c": 3.724}, "sites": [["V", "1a", 0, 0, 0], ["Au", "1c", 0.5, 0.5, 0], ["Ga", "2e", 0, 0.5, 0.5]], "relaxed_in": "r²SCAN", "starting_structure": "a calculated one from the Alexandria database"}, "values": {"is_altermagnet": false, "largest_spin_moment_within_a_sphere_μB": 1.85}, "ground_state": {"method": "r²SCAN", "program": "dft", "energy_above_hull_meV_per_atom": 46, "magnetic_order": "antiferromagnetic"}, "notes_on_the_results": {"notes": ["In the calculated order, spins are parallel out to 3.72 Å, and opposed in all of the V–V pairs at 4.07 Å and in all at 5.52 Å. The real crystal's pattern can be another.", "It isn't an altermagnet, since a translation takes one spin's atoms to the other's, which makes the two spins' bands the same at every k-point. None of the orders that were searched is one."]}}